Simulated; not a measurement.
{"fragment": "CH2OH", "formula": "CH3O", "covered_by": "PF3*, 4 in the cell, or 3.6 a nm²", "face": "Mo(110)", "about": "Part of a network of reactions for the thermal atomic layer deposition of Mo on itself. The slab was cut from the crystal at rev-vdW-DF2's lattice (a = 3.149 Å), and is 6.7 Å thick, with its lowest 50% of atoms held. In rev-vdW-DF2's tests of this slab with Cl, CO and an adatom, a finer k-mesh than the energies' moved an energy of adsorption by up to 0.03 eV (1.5%), a wider cell (where the site was the same) by 0.02 eV (0.8%), and more held layers by 0.02 eV (0.9%), where the percentages are of those energies' mean size. ", "method": "Plane-wave PAW DFT in our DFT code. rev-vdW-DF2 made the structures and vibrations, from starts that learned potentials proposed, and r²SCAN+rVV10, optB88-vdW and RPBE are single points on those structures. optB88-vdW is close kin to rev-vdW-DF2, so their agreement shows little. RPBE has no dispersion, so it binds large fragments too weakly, to the slab and to each other. A star marks what is adsorbed. Energies are electronic, with no zero-point energy unless they say so. PET-MAD ran with D3 dispersion. The slab is Mo64, with its lowest 32 atoms held, in a cell of 1.12 nm² by 22.5 Å, with a dipole correction. Its k-mesh is 2×2 shifted for structures and 3×3 for energies, which are extrapolated from a Gaussian smearing of 0.2 eV. Each energy had a search for lower electronic states. rev-vdW-DF2's also tested for a magnet, and the other methods have spin only where it found one. In a bond or a structure the slab's atoms are marked (s) and the layer's (l), and z is from the slab's highest atom under the layer alone. Atoms count as bonded within 1.22 times the sum of their covalent radii plus 0.1 Å, and hollows of different stacking aren't told apart. Wavenumbers are with the slab held still, so by the reduced mass the stretch of a bond to one of its atoms is too low, by up to about half where that atom is much the lighter. The layer is held still too, so the stretch of a heavy atom's bond to one of its light atoms can be several times too low. The layer's copies are spectators, and whatever the equation names is added to them. Every structure has that same count, which stay whole on the slab but are arranged anew, and its energy is taken against the layer alone, as its own search arranged it, which needn't be the lowest way. What is added can squeeze the spectators into the rest of a small cell, which can cost more than on a wide face at this coverage. Only a metal atom that is added, bare or in a complex, may bond to spectators, and not if one of its ligands is their like. Any other bond to one counts as another species, and so as another step. Whether such a layer would form, or last at a process's temperature, isn't tested here.", "the_layer_alone_in_rev-vdW-DF2": {"copies_by_their_bonds": {"P to 2 Mo": 4}}, "known_errors": ["Against 9 binding energies of H, O and small molecules on Ru, Rh and Ir, derived from measurements, the mean absolute error was 0.33 eV (29% of the mean size) in rev-vdW-DF2, 0.49 (43%) in r²SCAN+rVV10, 0.33 (29%) in optB88-vdW and 0.29 (25%) in RPBE. In rev-vdW-DF2, all of them were too strong. RPBE's error is mostly that of NH₃ and two alkanes, which it binds too weakly or not at all. In rev-vdW-DF2, 7 differences between them of over 0.2 eV (0.61 on average) were 25% off, and 100% had the right sign. So rev-vdW-DF2 missed our pass mark (0.2 eV and 25%, with differences under 50% off and 85% right in sign). Trends between faces are barely tested. No measured case had a halogen, a precursor or a large ligand, or was on Mo or a compound.", "That check is of clean faces. Among spectators only two values were checked, water's binding among O on Ru and CO's barrier to burning among O on Rh (with 0.44 of a layer, against the measured 0.5), and the mean absolute error was 0.18 eV (20% of the mean size) in rev-vdW-DF2, 0.33 (37%) in r²SCAN+rVV10, 0.18 (21%) in optB88-vdW and 0.27 (30%) in RPBE. These are too few for a pass.", "A lower arrangement may exist. A fragment that is no step's reactant has seldom had such a start.", "Of 161 random states and tops on covered faces, a search twice as long from another seed found one lower by over 0.1 eV for 29 (18%), by 1.12 eV at most, and only a higher one for 25. It found one for 1 of the 2 that had none.", "In 14 random cases with no spin in the narrower cells, VASP's r²SCAN+rVV10 gave the saddles' heights over their two ends within 0.008 eV of this program's on average (1.0% of their mean size), and 0.04 eV at worst."], "search": "The learned potential PET-MAD relaxed 72 starts, and then 32 changes to the lowest. Some were set aside, as it broke up (1 start). Another learned potential relaxed the lowest again. DFT relaxed 5 of the proposed structures.", "reaction": "CH4(g) + H2O(g) → CH2OH* + 1.5 H2(g)", "its_energy_eV": {"covered": {"rev-vdW-DF2": 0.24, "r²SCAN+rVV10": 0.32, "optB88-vdW": 0.21, "RPBE": 1.12, "range": "0.91 eV, 193% of their mean size (0.11 eV without RPBE)", "signs": "agree"}, "clean": {"rev-vdW-DF2": 0.48, "r²SCAN+rVV10": 0.46, "optB88-vdW": 0.48, "RPBE": 1.33}}, "rise_from_the_clean_face_eV": {"rev-vdW-DF2": -0.23, "r²SCAN+rVV10": -0.14, "optB88-vdW": -0.27, "RPBE": -0.21, "range": "0.13 eV, 61% of their mean size (0.13 eV without RPBE)", "signs": "agree"}, "in_rev-vdW-DF2": {"bonded": "C to 2 Mo; O to 1 Mo", "bonded_on_the_clean_face": "C to 2 Mo; O to 1 Mo", "bonds_to_the_slab_Å": {"C1–Mo(s)": [2.26, 2.42], "O4–Mo(s)": [2.24]}, "own_bonds_Å": {"C1–H2": 1.11, "C1–H3": 1.13, "C1–O4": 1.49, "O4–H5": 0.98}, "bader_charge_e": -0.41, "bader_charges_e": {"C1": -0.04, "H2": 0.07, "H3": 0.02, "O4": -1.06, "H5": 0.6}, "work_function_eV": {"the_layer_alone": 5.43, "with_it": 5.33}, "wavenumbers_cm-1": "146 179 300 322 400 410 571 798 1054 1186 1219 1334 2693 2932 3532", "to_the_nearest_spectators_Å": ["H5–F(l) 2.22", "H5–F(l) 2.28", "H3–F(l) 2.54"], "structure_Å": "C1 0.00 0.00 1.85; H2 0.61 -0.60 2.55; H3 -1.06 -0.22 2.17; O4 0.20 1.44 2.15; H5 1.01 1.56 2.68; Mo(s) 1.15 -0.54 -0.02; Mo(s) -1.51 -0.45 0.02; Mo(s) 0.29 2.12 0.02; F(l) 2.98 0.62 3.14; F(l) 1.74 3.64 3.26; F(l) -2.89 1.15 3.28"}, "run_times": ["a search for a fragment's layers with the learned potential PET-MAD (100 atoms): 1,724 s on 16 vCPUs (AMD EPYC).", "anneals by molecular dynamics, and relaxations with a learned potential, and not DFT (80 atoms): 136 s on one shared H100.", "relaxations with a learned potential, and not DFT, 2 runs (80 to 85 atoms): 2 to 4 s each on one shared H100.", "rev-vdW-DF2 relaxation of a slab in our DFT code, 9 runs (80 to 85 atoms): 101 to 361 s each on 16 vCPUs (AMD EPYC, Intel Xeon).", "rev-vdW-DF2 single point on a slab in our DFT code, with a search for lower electronic states, 3 runs (80 to 85 atoms): 33 to 420 s each on 16 vCPUs (AMD EPYC, Intel Xeon).", "a search for a fragment's poses with the learned potential PET-MAD (69 atoms): 102 s on 16 vCPUs (AMD EPYC).", "a search for a fragment's poses among spectators with the learned potential PET-MAD (85 atoms): 484 s on 16 vCPUs (Intel Xeon).", "r²SCAN+rVV10 single point on a slab in our DFT code, with a search for lower electronic states, 2 runs (80 to 85 atoms): 118 to 213 s each on 16 vCPUs (AMD EPYC, Intel Xeon).", "optB88-vdW single point on a slab in our DFT code, with a search for lower electronic states, 2 runs (80 to 85 atoms): 39 to 50 s each on 16 vCPUs (AMD EPYC).", "RPBE single point on a slab in our DFT code, with a search for lower electronic states, 2 runs (80 to 85 atoms): 34 to 46 s each on 16 vCPUs (AMD EPYC).", "rev-vdW-DF2 force constants of an adsorbate by finite differences in our DFT code (85 atoms): 594 s on 16 vCPUs (AMD EPYC)."]}